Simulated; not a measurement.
{"formula": "SrSc2Pd3", "space_group": "P4/mmm", "property": "optical response and colour of a metal", "method": {"name": "r²SCAN", "program": "dft", "known_error": "In our tests on 21 metals, its reflectance near 633 nm missed the measured one by 4 percentage points in the median, but by 19 to 28 in copper, TiN and AuAl₂, and in an earlier test by 38 in VN."}, "notes": ["The spectrum is that of independent particles, without local fields or spin–orbit coupling. The free electrons' damping isn't calculated, but taken as 0.1 eV. The transitions between bands are smeared by 0.1 eV, and their lifetimes, which would smooth peaks and dips, are left out.", "A reflectance is a flat surface's at normal incidence, and the colour is that of its mirror reflection in daylight. They and ε are means over polarisations. The film is free-standing and has that mean ε, and the sunlight is AM1.5G. The sphere is far smaller than the wavelength, and a value for a range is a mean over photon energy.", "The lowest plasmon is taken as the first energy at which ε₁ rises through zero with an ε₂ under 2, or under 5 if that zero is sharp. The strongest peak of energy loss can lie far higher. Over 8 eV ε₁ often grazes zero, so the plasmon can be many eV wide, and another zero could have counted. Its energy hasn't been tested against measurement."], "structure": {"cell": {"a": 3.382, "c": 10.594}, "sites": [["Sr", "1a", 0, 0, 0], ["Sc", "2g", 0, 0, 0.346], ["Pd", "1d", 0.5, 0.5, 0.5], ["Pd", "2h", 0.5, 0.5, 0.2149]], "relaxed_in": "r²SCAN", "starting_structure": "a calculated one from the Alexandria database"}, "values": {"unscreened_plasma_energy_of_free_electrons_eV": 5.19, "least_unscreened_plasma_energy_over_polarisations_eV": 4.5, "polarisation_of_plasmon_and_onset": "across c", "lowest_plasmon_eV": 10.49, "interband_onset_eV": null, "reflectance_percent": {"450 nm": 37, "550 nm": 49, "633 nm": 59, "650 nm": 61}, "permittivity_at_633_nm": {"ε1": -6.0, "ε2": 9.1}, "interband_ε2": {"0.5 eV": 41, "0.75 eV": 24, "1 eV": 25, "1.25 eV": 21, "1.5 eV": 14, "2 eV": 8.6, "3 eV": 5.6, "5 eV": 10}, "plasmonic_quality_−ε1/ε2_at_633_nm": 0.66, "colour_CIELAB": {"L*": 76, "a*": 4, "b*": 16, "C*": 16}, "sunlight_absorbed_by_an_opaque_piece_percent": 39, "daylight_through_a_10_nm_film_percent": 47, "width_of_hyperbolic_range_eV": 0.0, "absorption_of_a_small_sphere_in_water_um2_per_um3": {"400 to 700 nm": 32, "700 to 1350 nm": 5.9}, "mean_interband_ε2_from_800_to_2500_nm": 23}, "ground_state": {"method": "r²SCAN", "program": "dft", "energy_above_hull_meV_per_atom": 22, "magnetic_order": "none"}, "notes_on_the_results": {"notes": ["The free electrons' plasma energy is 5.19 eV (5.5 across c and 4.5 along c). The plasmon is given for light polarised across c, where the crystal conducts best. That polarisation's ε₁ first rises through zero at 2.92 eV, but with an ε₂ of 5.1 that is too damped to count as a plasmon. The lowest zero that is sharp, or has little loss, is the plasmon at 10.49 eV.", "Up to 8 eV, the mean ε₂ of the transitions between bands has a local peak of 11 at 4.9 eV. For light polarised across c, the ε₂ of the transitions between bands is already over 1 at 0.3 eV, the lowest energy that is looked at, so no onset is given. A clear window, in which it stays under 1 just above the plasmon, is looked for only where the plasmon lies under 5 eV.", "Between 0.5 and 5 eV, a small sphere of it in water absorbs with its most prominent peak at 2.88 eV, where its cross-section for each volume is 38 μm² per μm³ and ε is −0.27 + 5.3i for the polarisation that absorbs most. By 5 eV that cross-section has risen further, to 48. The sphere's plasmon needs ε₁ near −3.5 and a small ε₂.", "From 2.54 eV to 2.92 eV, ε₁ is negative for one polarisation and positive for another, and that is the widest of several such stretches. But to count as hyperbolic it has to be larger in size than ε₂ in both, and no such range is 0.05 eV wide. Within that stretch it comes nearest at 2.83 eV, where ε is −0.51 + 5.6i across c and 0.69 + 7.5i along c."]}, "run_times": {"this_property": ["r²SCAN single point with independent-particle optics (6 atoms, 486 k-points, 112 bands, k·p interpolation between the k-points): 53 s on 4 vCPUs (AMD EPYC)."]}}